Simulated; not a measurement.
{"formula": "TaVNiPt", "space_group": "Pmmm", "property": "plasma frequency and Fermi velocity", "method": {"name": "r²SCAN", "program": "The DFT code and BoltzTraP2 26.3.1", "known_error": "In our tests on 28 metals, its plasma frequencies missed the measured ones by 13% in the median and were mostly too high, most of all in the magnets Fe and FeSn, at 1.7 and 2.6 times the measured."}, "notes": ["BoltzTraP2 interpolated the bands from 581 irreducible k-points. The sums over the Fermi surface are at 300 K, without spin–orbit coupling. The plasma frequency is Drude's, unscreened. All electrons are taken to have one mean free path λ, which isn't calculated. Correlations that make electrons heavier are left out."], "values": {"plasma_frequency_eV": 5.6, "rms_fermi_velocity_1e5_m_per_s": 5.03, "resistivity_times_mean_free_path_1e-16_ohm_m2": 8.4, "lowest_plasma_frequency_eV": 5.53, "highest_plasma_frequency_eV": 5.66, "resistivity_times_mean_free_path_along_best_axis_1e-16_ohm_m2": 8.11, "resistivity_times_mean_free_path_along_worst_axis_1e-16_ohm_m2": 9.0}, "structure": {"cell": {"a": 3.692, "b": 3.842, "c": 3.942}, "sites": [["Ta", "1a", 0, 0, 0], ["V", "1f", 0.5, 0.5, 0], ["Ni", "1d", 0.5, 0, 0.5], ["Pt", "1g", 0, 0.5, 0.5]], "relaxed_in": "r²SCAN", "starting_structure": "a calculated one from the Alexandria database"}, "ground_state": {"method": "r²SCAN", "program": "dft", "energy_above_hull_meV_per_atom": 71, "magnetic_order": "none"}, "notes_on_the_results": {"notes": ["The plasma frequency is 5.66 eV along b, 5.62 along a and 5.53 along c, with a root mean square of 5.60. On their own k-mesh, these sums have 0.67 states per eV and atom at the Fermi level.", "The resistivity times λ is 8.11 × 10⁻¹⁶ Ω m² along b, 8.16 along a and 9.00 along c, with a harmonic mean of 8.40."]}, "run_times": {"this_property": ["r²SCAN single point with band energies, 3 runs (4 atoms, 784 k-points): from 10 s (bands at 225 k-points) to 15 s (bands at 320 k-points) on 4 vCPUs (Intel Xeon), summing to 38 s.", "BoltzTraP2, band interpolation and Boltzmann transport, 2 runs (4 atoms, 6 bands): 8 s (225 irreducible k-points) and 8 s (581 irreducible k-points) on 4 vCPUs (AMD EPYC).", "Together these used 3.6 vCPU-minutes."]}}